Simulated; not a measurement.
{"material": "amorphous SiO₂/largely crystalline HfO₂ with an oxide layer of 50% Mg and 50% Y", "family": "dipole layers between amorphous silica and largely crystalline hafnia", "design": {"dopant": "Mg", "codopant": "Y", "share": 50}, "added_cations_1e14_per_cm2": {"Mg": 3.63, "Y": 3.63}, "method": "Learned potentials made this structure. NEP89 quenched the two films, and PET-MAD relaxed them, and then, with every mass set to 25 u, melted the middle of the stack at 5000 K, held it at 3200 K for 4.5 ps, cooled it to 1400 K in 9 ps and then to 100 K, and relaxed it. r²SCAN at 500 eV (PAW, Γ point, dipole correction) then relaxed it for up to 12 steps, towards 0.12 eV/Å. Atoms tagged 0 stayed where the potentials put them, and those tagged 2 moved as one body. The undoped stacks' and crystalline oxides' values were calculated beforehand in the DFT code, with the same PAW files. A threshold shift is the vacuum step of a blank, which is the same stack with a layer of HfO₂, less this stack's.", "check_against_measurements": "This method missed its check: for six elements, differences between mean shifts were 0.32 V off, where 0.25 was allowed and predicting no change gives 0.44. That supports a large change's direction, and not its size. The other quantities are unchecked. Measured with Y alone, in other stacks: −0.14 V for 0.1 nm of its oxide, and −0.22 V for 0.7 nm (Zheng et al., IEEE Transactions on Electron Devices, 2022).", "limits": "There is no silicon channel, gate metal or fixed charge, and the layer was put at the interface by hand. The potentials have no explicit long-range electrostatics. PET-MAD's energies favour large dipoles more than r²SCAN's do, so it probably exaggerates differences between layers. The slab's free faces can set its gap. The melt's height is fixed by an assumed volume for each oxide, which the added thickness mostly repeats.", "note": "This is one small glass. Its step scatters from glass to glass by 0.6 to 1.2 V, depending on the layer, so only the mean of many is a prediction. A state's shares are as the DFT code divides it among the atoms, and another division would give other shares.", "zero_of_the_shifts": "The blank only adds HfO₂ to HfO₂, which should shift nothing, yet its vacuum step lies 0.26 ± 0.05 V from that of the stack with no layer, for an unknown cause. So the zero of these shifts is unsure by about that much, and those from the blank were mostly more negative than the measured ones.", "threshold_shift_of_all_cells_V": {"mean": -0.422, "standard_error": 0.072, "cells": 128, "mean_from_the_stack_with_no_layer": -0.158}, "r2SCAN": {"vacuum_step_hafnia_less_silica_eV": -0.339, "slab_gap_eV": 4.283, "highest_filled_state_shares": {"Si": 0.0, "O": 0.95, "Hf": 0.05, "Mg": 0.0, "Y": 0.0}, "lowest_empty_state_shares": {"Si": 0.11, "O": 0.62, "Hf": 0.13, "Mg": 0.05, "Y": 0.09}, "threshold_shift_V": -1.278, "largest_force_left_eV_per_angstrom": 0.101, "dopants": {"Mg": {"effective_coordination_number": 3.9, "oxygen_bond_angstrom": 1.972, "share_of_its_oxygens_on_Si": 0.71, "share_of_its_oxygens_on_Hf": 0.36}, "Y": {"effective_coordination_number": 4.82, "oxygen_bond_angstrom": 2.236, "share_of_its_oxygens_on_Si": 0.28, "share_of_its_oxygens_on_Hf": 0.78}}, "Si_O_Si_bridges": 43, "oxygens_on_one_Si": 10, "O_O_bonds": 0}, "structure_from_the_learned_potentials": {"cell_angstrom": [10.5, 10.5, 29.0], "elements": "Si O Si O O O O O O Si O O O O Si Si O Si O Si O O O O Si O Si Si O O Si O O Si Si Si O O O Si O Si O O O Si Si Si Si O O O O O O O O O O O Si Si O O Si O O Si O O O O Hf O O O O O O O O O O O Hf Hf Hf O Hf O O O O O Hf Hf O O Hf O Hf O O O Hf O O O O Hf Hf O O Hf O O O O Hf Hf O O Hf Hf O O Hf O O Hf O O O Hf Hf O O O Hf O Hf O Hf O Mg Mg O O O Y O Y Y O O Y O O O Mg Mg O", "tags": "111010101100101011100001100001100000100110101101111001101110001000011100111121222112111212221112212122221211222122212111211211122111122112212222111111111111111111", "positions_angstrom": [[4.564, 9.679, 11.966], [0.437, 0.439, 10.39], [1.021, 9.42, 10.601], [9.895, 1.526, 6.366], [1.017, 1.631, 12.69], [2.95, 8.216, 5.644], [4.116, 8.502, 12.993], [3.954, 6.67, 9.069], [1.304, 9.456, 12.263], [8.14, 8.803, 14.312], [7.539, 0.433, 5.598], [5.524, 9.154, 5.569], [2.96, 5.929, 12.017], [8.316, 4.594, 8.01], [7.193, 9.162, 11.531], [4.426, 3.384, 8.892], [8.041, 5.833, 12.538], [7.23, 4.499, 9.165], [2.036, 2.516, 10.56], [0.412, 2.685, 6.909], [1.203, 8.597, 7.555], [1.874, 0.763, 8.534], [1.94, 2.366, 6.493], [7.357, 5.925, 9.898], [6.936, 6.12, 11.458], [10.326, 4.081, 6.344], [7.068, 9.426, 6.039], [8.041, 10.284, 8.639], [0.317, 2.795, 8.538], [4.711, 9.136, 10.422], [1.989, 0.333, 12.972], [9.375, 7.399, 7.59], [2.1, 6.208, 7.138], [9.219, 7.242, 5.972], [4.06, 9.236, 6.299], [2.875, 1.327, 7.344], [2.039, 0.385, 14.56], [3.12, 4.274, 8.564], [8.546, 5.795, 5.647], [1.776, 2.971, 12.119], [6.098, 10.126, 12.267], [1.636, 7.568, 6.366], [0.648, 6.866, 12.107], [5.764, 4.244, 8.539], [7.334, 3.386, 10.367], [6.036, 3.378, 11.381], [8.265, 1.59, 6.475], [3.841, 8.345, 9.301], [1.489, 5.689, 11.388], [4.723, 2.962, 10.462], [7.715, 9.915, 10.188], [0.289, 7.352, 5.439], [3.415, 0.221, 6.3], [2.953, 3.258, 13.2], [2.386, 8.812, 9.945], [9.588, 9.929, 8.303], [0.843, 4.276, 11.898], [6.223, 2.704, 12.777], [8.403, 8.866, 12.626], [7.849, 1.303, 8.053], [10.303, 8.498, 8.353], [2.657, 5.803, 8.613], [1.493, 5.864, 9.757], [7.112, 9.356, 7.671], [8.732, 4.411, 6.466], [4.313, 8.902, 7.85], [8.168, 8.371, 5.438], [1.068, 1.712, 9.545], [9.226, 7.572, 14.714], [10.446, 8.358, 9.984], [4.19, 2.051, 7.989], [7.878, 3.098, 5.973], [4.47, 7.685, 14.879], [5.64, 6.303, 17.374], [0.802, 5.818, 19.858], [0.107, 8.218, 18.902], [0.767, 4.262, 23.561], [4.205, 6.146, 19.837], [4.269, 4.262, 23.561], [0.768, 9.511, 23.562], [9.52, 1.853, 21.552], [5.276, 3.487, 18.443], [4.881, 5.741, 14.806], [7.768, 9.51, 23.561], [4.398, 9.88, 18.034], [5.096, 4.405, 16.698], [6.095, 6.899, 19.267], [4.27, 9.511, 23.561], [2.445, 7.01, 19.408], [6.019, 9.828, 21.742], [6.017, 1.855, 21.552], [9.52, 9.828, 21.741], [9.774, 5.649, 17.194], [7.268, 4.484, 16.145], [1.357, 4.394, 17.688], [2.518, 8.36, 23.132], [4.265, 7.07, 23.499], [1.983, 6.363, 17.544], [9.52, 3.111, 23.134], [9.928, 0.729, 17.722], [4.269, 5.696, 22.031], [7.771, 4.261, 23.562], [7.771, 7.069, 23.502], [4.27, 1.821, 23.509], [9.445, 6.615, 19.201], [2.518, 4.58, 21.743], [7.77, 0.734, 19.956], [4.32, 0.838, 19.863], [9.52, 4.575, 21.739], [6.019, 3.11, 23.135], [9.52, 8.36, 23.133], [5.743, 0.753, 17.645], [0.769, 7.069, 23.506], [4.27, 0.449, 22.036], [2.513, 7.106, 21.548], [2.668, 8.926, 18.885], [0.77, 1.82, 23.507], [2.458, 3.649, 19.111], [8.97, 3.586, 16.862], [0.923, 9.871, 18.2], [2.521, 1.858, 21.554], [5.492, 8.71, 19.134], [9.418, 1.751, 19.376], [2.519, 3.112, 23.136], [0.835, 0.773, 19.877], [4.299, 8.898, 16.351], [2.604, 1.804, 19.464], [6.02, 4.578, 21.744], [6.02, 7.104, 21.55], [6.166, 1.864, 19.158], [7.753, 5.774, 19.961], [10.247, 3.441, 18.652], [0.61, 3.125, 16.205], [7.77, 0.446, 22.034], [0.768, 5.698, 22.032], [8.564, 10.19, 14.884], [7.932, 7.491, 18.157], [7.769, 1.819, 23.504], [0.77, 0.448, 22.035], [7.897, 2.683, 18.308], [7.771, 5.695, 22.032], [9.522, 7.103, 21.55], [6.019, 8.361, 23.132], [2.52, 9.832, 21.744], [6.855, 2.663, 14.593], [2.298, 7.665, 12.831], [2.454, 7.344, 14.713], [0.676, 9.371, 16.325], [6.696, 8.161, 14.738], [0.746, 7.321, 15.983], [8.642, 2.364, 15.354], [7.555, 6.625, 16.244], [2.998, 2.318, 15.39], [5.079, 2.804, 15.429], [2.583, 0.82, 17.674], [10.223, 0.85, 15.52], [6.524, 7.696, 11.409], [3.453, 0.363, 12.21], [5.693, 5.034, 11.722], [9.419, 7.036, 12.752], [4.199, 4.857, 13.135], [3.079, 4.12, 16.554]]}, "structure_after_r2SCAN": {"cell_angstrom": [10.5, 10.5, 29.0], "elements": "Si O Si O O O O O O Si O O O O Si Si O Si O Si O O O O Si O Si Si O O Si O O Si Si Si O O O Si O Si O O O Si Si Si Si O O O O O O O O O O O Si Si O O Si O O Si O O O O Hf O O O O O O O O O O O Hf Hf Hf O Hf O O O O O Hf Hf O O Hf O Hf O O O Hf O O O O Hf Hf O O Hf O O O O Hf Hf O O Hf Hf O O Hf O O Hf O O O Hf Hf O O O Hf O Hf O Hf O Mg Mg O O O Y O Y Y O O Y O O O Mg Mg O", "tags": "111010101100101011100001100001100000100110101101111001101110001000011100111121222112111212221112212122221211222122212111211211122111122112212222111111111111111111", "positions_angstrom": [[4.581, 9.754, 11.892], [0.432, 0.448, 10.384], [1.025, 9.435, 10.608], [9.895, 1.526, 6.366], [1.002, 1.667, 12.672], [2.95, 8.216, 5.644], [4.15, 8.577, 12.915], [3.954, 6.67, 9.069], [1.325, 9.502, 12.263], [8.2, 8.946, 14.231], [7.539, 0.433, 5.598], [5.524, 9.154, 5.569], [2.976, 5.947, 11.964], [8.316, 4.594, 8.01], [7.188, 9.197, 11.511], [4.426, 3.384, 8.892], [8.081, 5.86, 12.472], [7.224, 4.53, 9.158], [2.027, 2.54, 10.549], [0.412, 2.685, 6.909], [1.203, 8.597, 7.555], [1.874, 0.763, 8.534], [1.94, 2.366, 6.493], [7.327, 5.974, 9.859], [6.94, 6.152, 11.43], [10.326, 4.081, 6.344], [7.068, 9.426, 6.039], [8.041, 10.284, 8.639], [0.317, 2.795, 8.538], [4.739, 9.178, 10.363], [2.032, 0.396, 12.924], [9.375, 7.399, 7.59], [2.1, 6.208, 7.138], [9.219, 7.242, 5.972], [4.06, 9.236, 6.299], [2.875, 1.327, 7.344], [2.164, 0.487, 14.498], [3.12, 4.274, 8.564], [8.546, 5.795, 5.647], [1.773, 3.009, 12.108], [6.108, 10.197, 12.21], [1.636, 7.568, 6.366], [0.676, 6.909, 12.094], [5.764, 4.244, 8.539], [7.356, 3.432, 10.362], [6.052, 3.405, 11.367], [8.265, 1.59, 6.475], [3.845, 8.345, 9.298], [1.49, 5.714, 11.373], [4.741, 2.965, 10.453], [7.714, 9.929, 10.17], [0.289, 7.352, 5.439], [3.415, 0.221, 6.3], [2.968, 3.292, 13.157], [2.395, 8.802, 9.971], [9.588, 9.929, 8.303], [0.836, 4.312, 11.895], [6.255, 2.733, 12.756], [8.437, 8.932, 12.548], [7.849, 1.303, 8.053], [10.303, 8.498, 8.353], [2.657, 5.803, 8.613], [1.481, 5.876, 9.739], [7.112, 9.356, 7.671], [8.732, 4.411, 6.466], [4.313, 8.902, 7.85], [8.168, 8.371, 5.438], [1.068, 1.718, 9.546], [9.285, 7.716, 14.634], [10.456, 8.368, 9.981], [4.19, 2.051, 7.989], [7.878, 3.098, 5.973], [4.543, 7.792, 14.804], [5.736, 6.489, 17.224], [0.915, 6.014, 19.699], [0.225, 8.424, 18.77], [0.884, 4.463, 23.402], [4.306, 6.361, 19.668], [4.385, 4.464, 23.402], [0.885, 9.712, 23.402], [9.637, 2.054, 21.393], [5.361, 3.661, 18.345], [4.952, 5.851, 14.695], [7.885, 9.711, 23.402], [4.524, 10.077, 17.885], [5.168, 4.568, 16.597], [6.2, 7.098, 19.124], [4.386, 9.712, 23.402], [2.552, 7.236, 19.258], [6.136, 10.029, 21.582], [6.134, 2.056, 21.393], [9.636, 10.029, 21.582], [9.858, 5.84, 17.049], [7.349, 4.625, 16.016], [1.448, 4.591, 17.578], [2.634, 8.562, 22.973], [4.382, 7.272, 23.34], [2.084, 6.556, 17.415], [9.636, 3.312, 22.975], [10.05, 0.951, 17.564], [4.386, 5.897, 21.872], [7.887, 4.462, 23.403], [7.888, 7.27, 23.343], [4.387, 2.022, 23.349], [9.553, 6.82, 19.073], [2.635, 4.781, 21.584], [7.892, 0.916, 19.798], [4.437, 1.015, 19.702], [9.636, 4.776, 21.58], [6.136, 3.312, 22.976], [9.636, 8.561, 22.973], [5.871, 0.942, 17.484], [0.885, 7.27, 23.346], [4.387, 0.65, 21.877], [2.63, 7.308, 21.388], [2.775, 9.151, 18.728], [0.886, 2.021, 23.348], [2.543, 3.826, 18.985], [9.072, 3.749, 16.733], [1.026, 10.066, 18.043], [2.637, 2.059, 21.394], [5.607, 8.907, 18.974], [9.528, 1.944, 19.234], [2.635, 3.314, 22.977], [0.953, 0.963, 19.714], [4.379, 9.068, 16.226], [2.723, 1.99, 19.317], [6.137, 4.779, 21.584], [6.136, 7.305, 21.39], [6.282, 2.037, 19.017], [7.86, 5.966, 19.805], [10.324, 3.654, 18.527], [0.7, 3.294, 16.097], [7.887, 0.647, 21.875], [0.885, 5.899, 21.872], [8.649, 10.345, 14.744], [8.042, 7.694, 18.024], [7.885, 2.02, 23.344], [0.887, 0.649, 21.876], [7.997, 2.867, 18.18], [7.888, 5.896, 21.873], [9.639, 7.304, 21.39], [6.135, 8.562, 22.972], [2.636, 10.033, 21.585], [6.918, 2.799, 14.564], [2.364, 7.698, 12.76], [2.535, 7.439, 14.638], [0.737, 9.544, 16.187], [6.764, 8.296, 14.653], [0.813, 7.489, 15.872], [8.732, 2.522, 15.241], [7.668, 6.763, 16.139], [3.078, 2.396, 15.416], [5.141, 2.949, 15.369], [2.705, 1.042, 17.492], [10.302, 1.032, 15.362], [6.519, 7.727, 11.422], [3.452, 0.423, 12.085], [5.706, 5.059, 11.692], [9.432, 7.094, 12.716], [4.206, 4.895, 13.119], [3.159, 4.296, 16.448]]}, "run_times": ["melt and quench of 2 cells with the learned potential PET-MAD, 64 runs (162 atoms): 3,751 to 5,517 s each on 4 vCPUs (AMD EPYC).", "r²SCAN relaxation, 128 runs (162 atoms): 134 to 1,151 s each on 16 vCPUs (AMD EPYC, Intel Xeon).", "HSE06 single point, 4 runs (162 atoms): 426 to 586 s each on 16 vCPUs (AMD EPYC)."]}